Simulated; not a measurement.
{"formula": "K2PtBr6", "space_group": "Fm-3m", "property": "electric field gradients and quadrupole couplings", "method": {"name": "r²SCAN+rVV10", "program": "dft", "known_error": "In our tests on 74 crystals, 83 quadrupole couplings of various elements lay typically 10% from the measured ones, and within 25% four times in five, though small ones can be far off."}, "notes": ["The gradients are for atoms at rest. Vzz is the tensor's principal value of largest size. A coupling is the size of eQVzz/h, for the isotope's tabulated quadrupole moment Q (Stone, IAEA, INDC(NDS)-0833, 2021).", "Spin–orbit coupling is left out, which can move the gradients at and beside Pt. In our tests it moved some heavy elements' by next to nothing, and Bi's in Bi₂Se₃ by over half.", "The remaining notes are on the crystal's structure and ground state.", "In our tests on compounds of Rh, Ir, Pd, Pt or Au with oxygen or a halogen, the gap in r²SCAN+rVV10 was typically 30 to 50% narrower than HSE06's, which may itself be too wide."], "values": {"sites": {"K": {"Vzz_1e21_V_per_m2": 0.0}, "Pt": {"Vzz_1e21_V_per_m2": 0.0}, "Br": {"Vzz_1e21_V_per_m2": 55.2, "asymmetry": 0.0, "Vzz_axis": "along ⟨100⟩ (towards a neighbouring Pt)", "isotope": "79Br", "quadrupole_coupling_size_MHz": 412, "highest_NQR_line_MHz": 206}}}, "structure": {"cell": {"a": 10.227}, "sites": [["K", "8c", 0.25, 0.25, 0.25], ["Pt", "4a", 0, 0, 0], ["Br", "24e", 0.2422, 0, 0]], "relaxed_in": "r²SCAN+rVV10", "starting_structure": "a measured one from the Crystallography Open Database"}, "ground_state": {"method": "r²SCAN+rVV10", "program": "dft", "energy_above_hull_meV_per_atom": 0, "magnetic_order": "none"}, "notes_on_the_results": {"notes": ["Among the atoms of Br, Vzz lies along 3 different directions.", "By Löwdin's projections, Br's p orbital along the axis of Vzz holds 1.48 electrons, and the two across it 1.96 each on average. These counts move charge from anions to cations, so they compare only between sites with like neighbours, and to about 0.03 electron. In our tests such counts followed large changes of a gradient, but not always those of about 10%."]}, "run_times": {"this_property": ["r²SCAN+rVV10 single point with electric field gradients (9 atoms, 5×5×5 k-mesh): 9 s on 4 vCPUs (AMD EPYC).", "r²SCAN+rVV10 single point (9 atoms, 5×5×5 k-mesh): 9 s on 4 vCPUs (AMD EPYC).", "Together these used 72 vCPU-seconds."]}}